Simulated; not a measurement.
{"material": "amorphous Al₀.₇Si₀.₃O₁N₀.₄₃ on GaN", "family": "amorphous insulators on GaN and silicon carbide", "design": {"channel": "GaN", "host": "Al", "guest": "Si", "share": 0.3, "nitrogen": 0.3}, "what": "one periodic stack of amorphous Al₀.₇Si₀.₃O₁N₀.₄₃ and GaN(0001), with two interfaces", "formula": "Al37Ga120H18N145O59Si16", "method": "Quenched from the melt with the learned potential PET-MAD, and partly relaxed in r²SCAN with the channel's inner planes held. The barriers use this stack's line-up, HSE06 edges for the channel, and dielectric-dependent PBE0 edges for the vibrating glass. The channel is two mirrored halves, whose backs are capped with hydrogen and face each other across a gap.", "check_against_measurements": {"summary": "Barriers for holes were compared with 18 photoemission values from three groups, mostly of simple oxides on GaN. A change of insulator within one group's values was 0.63 eV off, against 1.03 eV for predicting no change, but among the metal oxides alone it was hardly better than predicting no change. Barriers for electrons failed the same check (1.6 eV off, no better than no change), and oxynitrides, the interface's own dipole and the other properties are unchecked.", "properties": {"barrier for holes": {"bar": "missed, with an error in a change of 0.63 eV, where 0.5 was allowed and predicting no change gives 1.03", "least_change_taken_as_resolved": "0.65 eV"}}, "failed": {"barrier for electrons": "an error in a change of 1.63 eV, against a bar of 0.50 and 1.60 for predicting no change"}}, "known_limit": "Against 12 measured cases on GaN and SiC, ten of this method's conduction edges were within about 0.8 eV, as often high as low. MgO's was about 3 eV too low, and that of an oxide of Al and Ti 1.5 eV too high. So a change in the barrier for electrons between insulators was no better than predicting none.", "caveats": ["By our own rule, a cell is partly crystallised if its cations' strongest Bragg peak is over half a perfect crystal's. Glassy ones have 0.15 to 0.4 of it, and some lie between.", "The hybrid's gaps of these glasses can miss those of real films by about 2 eV either way. Silica's is 9.9 eV against a measured 8.9 (Afanas'ev and Stesmans, 2000), and MgO's barriers on GaN are 2.3 eV for holes and 0.1 for electrons, against a measured 1.2 and 2.8 (Supardan and colleagues, 2019)."], "against_photoemission": "This very pair wasn't compared. In the check's Al₂O₃ on GaN, the insulator's conduction edge over the channel's valence edge is 0.13 eV above the median of 3 series of measurements (whose values span 0.8 eV), and the barrier for holes is within 0.1 eV of the median of 2 series of measurements (whose values span 0.8 eV). Nitrogen moves the valence edge, and this design may miss by another amount.", "quench_ps": 13.8, "partly_crystallised": false, "strongest_bragg_peak_of_the_cations": 0.171, "barriers_ev": {"electrons": 3.172, "holes": -0.203}, "r2scan_gap_at_one_k_point_ev": 0.504, "largest_force_left_ev_angstrom": 0.083, "structure_from_learned_potential": {"lattice_angstrom": [[9.567, 5.524, 0.0], [-9.567, 5.524, 0.0], [0.0, 0.0, 45.567]], "sites_fractional": [["Ga", 0.0019, 0.4988, 0.6134], ["Ga", 0.1807, 0.8465, 0.6177], ["Ga", 0.004, 0.0096, 0.6167], ["Ga", 0.1664, 0.3371, 0.6169], ["Ga", 0.3333, 0.6654, 0.6171], ["Ga", 0.3434, 0.177, 0.6145], ["Ga", 0.4999, 0.4989, 0.614], ["Ga", 0.6664, 0.8274, 0.6179], ["Ga", 0.509, 0.0084, 0.6129], ["Ga", 0.6728, 0.3422, 0.6145], ["Ga", 0.8422, 0.6727, 0.6145], ["Ga", 0.8343, 0.1671, 0.6134], ["N", 0.1711, 0.6733, 0.6034], ["N", 0.3417, 0.0088, 0.6006], ["N", 0.1744, 0.1744, 0.6025], ["N", 0.3332, 0.5015, 0.6015], ["N", 0.5019, 0.8338, 0.6039], ["N", 0.5067, 0.3388, 0.6001], ["N", 0.6703, 0.6656, 0.6017], ["N", 0.8301, 0.9933, 0.6014], ["N", 0.6721, 0.1758, 0.6002], ["N", 0.84, 0.5063, 0.6005], ["N", 0.0106, 0.8435, 0.6035], ["N", 0.0026, 0.3341, 0.6], ["Ga", 0.1678, 0.6683, 0.5593], ["Ga", 0.3338, 0.001, 0.5582], ["Ga", 0.1676, 0.1681, 0.5591], ["Ga", 0.3325, 0.4995, 0.5587], ["Ga", 0.5006, 0.8326, 0.5592], ["Ga", 0.5008, 0.3338, 0.5578], ["Ga", 0.6673, 0.6668, 0.5587], ["Ga", 0.8326, 0.9981, 0.5588], ["Ga", 0.6678, 0.1685, 0.5578], ["Ga", 0.8339, 0.5006, 0.558], ["Ga", 0.0023, 0.8356, 0.5595], ["Ga", 0.0007, 0.3332, 0.5579], ["N", 0.0, 0.5, 0.5447], ["N", 0.1667, 0.8333, 0.5447], ["N", 0.0, 0.0, 0.5447], ["N", 0.1667, 0.3333, 0.5447], ["N", 0.3333, 0.6667, 0.5447], ["N", 0.3333, 0.1667, 0.5447], ["N", 0.5, 0.5, 0.5447], ["N", 0.6667, 0.8333, 0.5447], ["N", 0.5, 0.0, 0.5447], ["N", 0.6667, 0.3333, 0.5447], ["N", 0.8333, 0.6667, 0.5447], ["N", 0.8333, 0.1667, 0.5447], ["Ga", 0.0, 0.5, 0.5018], ["Ga", 0.1667, 0.8333, 0.5018], ["Ga", 0.0, 0.0, 0.5018], ["Ga", 0.1667, 0.3333, 0.5018], ["Ga", 0.3333, 0.6667, 0.5018], ["Ga", 0.3333, 0.1667, 0.5018], ["Ga", 0.5, 0.5, 0.5018], ["Ga", 0.6667, 0.8333, 0.5018], ["Ga", 0.5, 0.0, 0.5018], ["Ga", 0.6667, 0.3333, 0.5018], ["Ga", 0.8333, 0.6667, 0.5018], ["Ga", 0.8333, 0.1667, 0.5018], ["N", 0.1667, 0.6667, 0.4877], ["N", 0.3333, 1.0, 0.4877], ["N", 0.1667, 0.1667, 0.4877], ["N", 0.3333, 0.5, 0.4877], ["N", 0.5, 0.8333, 0.4877], ["N", 0.5, 0.3333, 0.4877], ["N", 0.6667, 0.6667, 0.4877], ["N", 0.8333, 1.0, 0.4877], ["N", 0.6667, 0.1667, 0.4877], ["N", 0.8333, 0.5, 0.4877], ["N", 0.0, 0.8333, 0.4877], ["N", 1.0, 0.3333, 0.4877], ["Ga", 0.1667, 0.6667, 0.4448], ["Ga", 0.3333, 1.0, 0.4448], ["Ga", 0.1667, 0.1667, 0.4448], ["Ga", 0.3333, 0.5, 0.4448], ["Ga", 0.5, 0.8333, 0.4448], ["Ga", 0.5, 0.3333, 0.4448], ["Ga", 0.6667, 0.6667, 0.4448], ["Ga", 0.8333, 1.0, 0.4448], ["Ga", 0.6667, 0.1667, 0.4448], ["Ga", 0.8333, 0.5, 0.4448], ["Ga", 0.0, 0.8333, 0.4448], ["Ga", 1.0, 0.3333, 0.4448], ["N", 0.0, 0.5, 0.4307], ["N", 0.1667, 0.8333, 0.4307], ["N", 0.0, 0.0, 0.4307], ["N", 0.1667, 0.3333, 0.4307], ["N", 0.3333, 0.6667, 0.4307], ["N", 0.3333, 0.1667, 0.4307], ["N", 0.5, 0.5, 0.4307], ["N", 0.6667, 0.8333, 0.4307], ["N", 0.5, 0.0, 0.4307], ["N", 0.6667, 0.3333, 0.4307], ["N", 0.8333, 0.6667, 0.4307], ["N", 0.8333, 0.1667, 0.4307], ["Ga", 0.0, 0.5, 0.3878], ["Ga", 0.1667, 0.8333, 0.3878], ["Ga", 0.0, 0.0, 0.3878], ["Ga", 0.1667, 0.3333, 0.3878], ["Ga", 0.3333, 0.6667, 0.3878], ["Ga", 0.3333, 0.1667, 0.3878], ["Ga", 0.5, 0.5, 0.3878], ["Ga", 0.6667, 0.8333, 0.3878], ["Ga", 0.5, 0.0, 0.3878], ["Ga", 0.6667, 0.3333, 0.3878], ["Ga", 0.8333, 0.6667, 0.3878], ["Ga", 0.8333, 0.1667, 0.3878], ["N", 0.1667, 0.6667, 0.3737], ["N", 0.3333, 1.0, 0.3737], ["N", 0.1667, 0.1667, 0.3737], ["N", 0.3333, 0.5, 0.3737], ["N", 0.5, 0.8333, 0.3737], ["N", 0.5, 0.3333, 0.3737], ["N", 0.6667, 0.6667, 0.3737], ["N", 0.8333, 1.0, 0.3737], ["N", 0.6667, 0.1667, 0.3737], ["N", 0.8333, 0.5, 0.3737], ["N", 0.0, 0.8333, 0.3737], ["N", 1.0, 0.3333, 0.3737], ["H", 0.3333, 1.0, 0.3513], ["H", 0.1667, 0.1667, 0.3513], ["H", 0.3333, 0.5, 0.3513], ["H", 0.5, 0.8333, 0.3513], ["H", 0.6667, 0.6667, 0.3513], ["H", 0.6667, 0.1667, 0.3513], ["H", 0.8333, 0.5, 0.3513], ["H", 0.0, 0.8333, 0.3513], ["H", 1.0, 0.3333, 0.3513], ["Ga", 0.9979, 0.5043, 0.0006], ["Ga", 0.167, 0.8365, 0.0032], ["Ga", 0.9984, 0.0054, 0.9997], ["Ga", 0.1689, 0.3293, 0.9969], ["Ga", 0.3258, 0.6616, 0.9987], ["Ga", 0.3477, 0.166, 0.9987], ["Ga", 0.4985, 0.5061, 0.0029], ["Ga", 0.6673, 0.8397, 0.0029], ["Ga", 0.498, 0.0141, 0.998], ["Ga", 0.6708, 0.3378, 0.0025], ["Ga", 0.8287, 0.668, 0.0014], ["Ga", 0.827, 0.163, 0.0011], ["N", 0.1656, 0.667, 0.0141], ["N", 0.3297, 0.9975, 0.0167], ["N", 0.1766, 0.1678, 0.0126], ["N", 0.3266, 0.5002, 0.0143], ["N", 0.4927, 0.8364, 0.0099], ["N", 0.5029, 0.339, 0.014], ["N", 0.6653, 0.6708, 0.0158], ["N", 0.8328, 0.0019, 0.0169], ["N", 0.664, 0.1695, 0.0154], ["N", 0.8344, 0.5043, 0.0152], ["N", 0.9975, 0.8346, 0.013], ["N", 0.0002, 0.3345, 0.011], ["Ga", 0.167, 0.6666, 0.0574], ["Ga", 0.3335, 0.0004, 0.0582], ["Ga", 0.1687, 0.1669, 0.056], ["Ga", 0.3313, 0.4996, 0.0571], ["Ga", 0.4983, 0.8342, 0.0561], ["Ga", 0.4996, 0.3331, 0.0573], ["Ga", 0.6668, 0.6672, 0.0581], ["Ga", 0.834, 0.0005, 0.0583], ["Ga", 0.6661, 0.1662, 0.0576], ["Ga", 0.8335, 0.5004, 0.0579], ["Ga", 0.9995, 0.8343, 0.057], ["Ga", 0.0005, 0.333, 0.056], ["N", 0.0, 0.5, 0.071], ["N", 0.1667, 0.8333, 0.071], ["N", 0.0, 0.0, 0.071], ["N", 0.1667, 0.3333, 0.071], ["N", 0.3333, 0.6667, 0.071], ["N", 0.3333, 0.1667, 0.071], ["N", 0.5, 0.5, 0.071], ["N", 0.6667, 0.8333, 0.071], ["N", 0.5, 0.0, 0.071], ["N", 0.6667, 0.3333, 0.071], ["N", 0.8333, 0.6667, 0.071], ["N", 0.8333, 0.1667, 0.071], ["Ga", 0.0, 0.5, 0.114], ["Ga", 0.1667, 0.8333, 0.114], ["Ga", 0.0, 0.0, 0.114], ["Ga", 0.1667, 0.3333, 0.114], ["Ga", 0.3333, 0.6667, 0.114], ["Ga", 0.3333, 0.1667, 0.114], ["Ga", 0.5, 0.5, 0.114], ["Ga", 0.6667, 0.8333, 0.114], ["Ga", 0.5, 0.0, 0.114], ["Ga", 0.6667, 0.3333, 0.114], ["Ga", 0.8333, 0.6667, 0.114], ["Ga", 0.8333, 0.1667, 0.114], ["N", 0.1667, 0.6667, 0.128], ["N", 0.3333, 1.0, 0.128], ["N", 0.1667, 0.1667, 0.128], ["N", 0.3333, 0.5, 0.128], ["N", 0.5, 0.8333, 0.128], ["N", 0.5, 0.3333, 0.128], ["N", 0.6667, 0.6667, 0.128], ["N", 0.8333, 1.0, 0.128], ["N", 0.6667, 0.1667, 0.128], ["N", 0.8333, 0.5, 0.128], ["N", 0.0, 0.8333, 0.128], ["N", 1.0, 0.3333, 0.128], ["Ga", 0.1667, 0.6667, 0.171], ["Ga", 0.3333, 1.0, 0.171], ["Ga", 0.1667, 0.1667, 0.171], ["Ga", 0.3333, 0.5, 0.171], ["Ga", 0.5, 0.8333, 0.171], ["Ga", 0.5, 0.3333, 0.171], ["Ga", 0.6667, 0.6667, 0.171], ["Ga", 0.8333, 1.0, 0.171], ["Ga", 0.6667, 0.1667, 0.171], ["Ga", 0.8333, 0.5, 0.171], ["Ga", 0.0, 0.8333, 0.171], ["Ga", 1.0, 0.3333, 0.171], ["N", 0.0, 0.5, 0.185], ["N", 0.1667, 0.8333, 0.185], ["N", 0.0, 0.0, 0.185], ["N", 0.1667, 0.3333, 0.185], ["N", 0.3333, 0.6667, 0.185], ["N", 0.3333, 0.1667, 0.185], ["N", 0.5, 0.5, 0.185], ["N", 0.6667, 0.8333, 0.185], ["N", 0.5, 0.0, 0.185], ["N", 0.6667, 0.3333, 0.185], ["N", 0.8333, 0.6667, 0.185], ["N", 0.8333, 0.1667, 0.185], ["Ga", 0.0, 0.5, 0.228], ["Ga", 0.1667, 0.8333, 0.228], ["Ga", 0.0, 0.0, 0.228], ["Ga", 0.1667, 0.3333, 0.228], ["Ga", 0.3333, 0.6667, 0.228], ["Ga", 0.3333, 0.1667, 0.228], ["Ga", 0.5, 0.5, 0.228], ["Ga", 0.6667, 0.8333, 0.228], ["Ga", 0.5, 0.0, 0.228], ["Ga", 0.6667, 0.3333, 0.228], ["Ga", 0.8333, 0.6667, 0.228], ["Ga", 0.8333, 0.1667, 0.228], ["N", 0.1667, 0.6667, 0.242], ["N", 0.3333, 1.0, 0.242], ["N", 0.1667, 0.1667, 0.242], ["N", 0.3333, 0.5, 0.242], ["N", 0.5, 0.8333, 0.242], ["N", 0.5, 0.3333, 0.242], ["N", 0.6667, 0.6667, 0.242], ["N", 0.8333, 1.0, 0.242], ["N", 0.6667, 0.1667, 0.242], ["N", 0.8333, 0.5, 0.242], ["N", 0.0, 0.8333, 0.242], ["N", 1.0, 0.3333, 0.242], ["H", 0.3333, 1.0, 0.2644], ["H", 0.1667, 0.1667, 0.2644], ["H", 0.3333, 0.5, 0.2644], ["H", 0.5, 0.8333, 0.2644], ["H", 0.6667, 0.6667, 0.2644], ["H", 0.6667, 0.1667, 0.2644], ["H", 0.8333, 0.5, 0.2644], ["H", 0.0, 0.8333, 0.2644], ["H", 1.0, 0.3333, 0.2644], ["N", 0.288, 0.0515, 0.8183], ["N", 0.301, 0.3483, 0.808], ["Al", 0.1792, 0.454, 0.9277], ["N", 0.3745, 0.7952, 0.7241], ["Si", 0.1351, 0.683, 0.9424], ["Al", 0.164, 0.1616, 0.7428], ["O", 0.4875, 0.5713, 0.9643], ["O", 0.4101, 0.5603, 0.7115], ["N", 0.0211, 0.0735, 0.8115], ["O", 0.2035, 0.8375, 0.9609], ["Al", 0.4623, 0.6023, 0.6737], ["Al", 0.1093, 0.9871, 0.8293], ["Al", 0.8566, 0.5176, 0.6696], ["O", 0.6314, 0.7706, 0.7354], ["O", 0.6353, 0.6501, 0.9106], ["Al", 0.4308, 0.1558, 0.7341], ["O", 0.8188, 0.4849, 0.9068], ["Si", 0.3136, 0.9884, 0.9402], ["Si", 0.0291, 0.9222, 0.7201], ["Al", 0.7624, 0.9933, 0.8791], ["N", 0.4034, 0.7009, 0.7724], ["Al", 0.136, 0.8065, 0.8752], ["O", 0.0033, 0.3441, 0.8061], ["Al", 0.6022, 0.7351, 0.7747], ["Al", 0.6464, 0.2672, 0.8205], ["Al", 0.3119, 0.4648, 0.8389], ["O", 0.104, 0.2684, 0.7584], ["Al", 0.7189, 0.3319, 0.7228], ["N", 0.0922, 0.8116, 0.7285], ["O", 0.1477, 0.3467, 0.8527], ["O", 0.5589, 0.7429, 0.814], ["N", 0.5794, 0.5471, 0.7675], ["Si", 0.384, 0.4242, 0.944], ["Al", 0.1232, 0.145, 0.9376], ["O", 0.9871, 0.5706, 0.9611], ["O", 0.3437, 0.2394, 0.7525], ["Si", 0.9809, 0.1759, 0.6689], ["O", 0.3193, 0.6174, 0.6577], ["Al", 0.963, 0.4473, 0.7794], ["O", 0.3404, 0.2371, 0.8657], ["N", 0.8523, 0.2998, 0.7497], ["O", 0.2296, 0.6099, 0.9524], ["O", 0.1152, 0.3342, 0.6572], ["Al", 0.6476, 0.7036, 0.8413], ["N", 0.5442, 0.3438, 0.808], ["O", 0.1034, 0.9473, 0.8675], ["Si", 0.7023, 0.1634, 0.7661], ["Si", 0.6862, 0.0982, 0.6747], ["Al", 0.5681, 0.5895, 0.7281], ["O", 0.6872, 0.3959, 0.6547], ["Si", 0.3885, 0.0522, 0.6686], ["O", 0.1343, 0.6642, 0.6915], ["Si", 0.0474, 0.2765, 0.8807], ["Al", 0.6308, 0.1885, 0.8771], ["Al", 0.2555, 0.8408, 0.7053], ["O", 0.1472, 0.0781, 0.7091], ["Al", 0.9738, 0.5278, 0.8897], ["O", 0.3941, 0.925, 0.9214], ["Al", 0.7675, 0.7358, 0.678], ["N", 0.0427, 0.4091, 0.9], ["N", 0.1029, 0.6981, 0.9079], ["O", 0.5977, 0.2219, 0.7533], ["Al", 0.4308, 0.3729, 0.7798], ["N", 0.1029, 0.5805, 0.7568], ["O", 0.4584, 0.4591, 0.6543], ["O", 0.535, 0.0542, 0.654], ["O", 0.5201, 0.1309, 0.8448], ["O", 0.8888, 0.1646, 0.8631], ["Si", 0.4013, 0.7237, 0.8089], ["N", 0.0975, 0.1848, 0.9008], ["O", 0.7671, 0.3096, 0.8526], ["O", 0.605, 0.0134, 0.8814], ["N", 0.2088, 0.3379, 0.9559], ["O", 0.7791, 0.8446, 0.7844], ["O", 0.142, 0.4559, 0.7123], ["O", 0.7795, 0.6309, 0.9613], ["N", 0.8281, 0.1531, 0.6535], ["O", 0.6331, 0.7489, 0.6572], ["Al", 0.0077, 0.3068, 0.731], ["N", 0.9764, 0.0382, 0.9611], ["O", 0.5786, 0.214, 0.9106], ["Al", 0.1442, 0.5162, 0.6756], ["O", 0.3487, 0.4881, 0.9141], ["O", 0.7017, 0.8401, 0.9623], ["O", 0.4438, 0.7485, 0.8934], ["N", 0.442, 0.1016, 0.9656], ["N", 0.3789, 0.0334, 0.7039], ["O", 0.6474, 0.9556, 0.6905], ["N", 0.7174, 0.17, 0.8025], ["Al", 0.4884, 0.6209, 0.8928], ["Si", 0.9194, 0.6596, 0.8213], ["Al", 0.1426, 0.8847, 0.7677], ["O", 0.6061, 0.9955, 0.7544], ["Al", 0.8589, 0.2374, 0.8296], ["O", 0.9671, 0.1808, 0.7039], ["O", 0.4037, 0.1978, 0.6551], ["O", 0.8557, 0.5048, 0.709], ["Si", 0.8175, 0.0031, 0.9491], ["N", 0.0418, 0.981, 0.7572], ["O", 0.0093, 0.0563, 0.6553], ["Al", 0.8171, 0.5096, 0.9431], ["O", 0.7065, 0.2179, 0.6961], ["O", 0.3274, 0.9775, 0.7623], ["N", 0.015, 0.8232, 0.8041], ["O", 0.9862, 0.487, 0.6542], ["Si", 0.9418, 0.9334, 0.7884], ["O", 0.4853, 0.5608, 0.8568], ["N", 0.858, 0.5156, 0.7988], ["Al", 0.2755, 0.6101, 0.7383], ["Al", 0.5669, 0.8767, 0.722], ["Al", 0.0285, 0.6227, 0.7246], ["Al", 0.5382, 0.3771, 0.675], ["Si", 0.3782, 0.9834, 0.8335], ["O", 0.7369, 0.8511, 0.8608], ["O", 0.799, 0.995, 0.9151], ["O", 0.8843, 0.8503, 0.7028], ["Si", 0.4374, 0.8868, 0.8896], ["O", 0.4123, 0.8833, 0.8097], ["O", 0.6419, 0.5767, 0.6947], ["O", 0.762, 0.1002, 0.9643], ["O", 0.2551, 0.9064, 0.6558], ["O", 0.7001, 0.3443, 0.961], ["Al", 0.2083, 0.115, 0.8876], ["N", 0.4675, 0.3412, 0.9456], ["O", 0.8604, 0.6736, 0.6559], ["Si", 0.5466, 0.2512, 0.9424], ["O", 0.9968, 0.6561, 0.8531], ["N", 0.2289, 0.0601, 0.9255], ["O", 0.2913, 0.6096, 0.8303], ["O", 0.7554, 0.6395, 0.8265], ["Al", 0.4116, 0.8774, 0.7626], ["Al", 0.6876, 0.513, 0.7952], ["Al", 0.1085, 0.2604, 0.7997], ["O", 0.5469, 0.3229, 0.7111], ["Al", 0.373, 0.2406, 0.8287], ["Al", 0.6596, 0.6774, 0.9465], ["N", 0.322, 0.8851, 0.8645]]}, "structure_after_r2scan": {"lattice_angstrom": [[9.567, 5.524, 0.0], [-9.567, 5.524, 0.0], [0.0, 0.0, 45.567]], "sites_fractional": [["Ga", 0.001, 0.4961, 0.6135], ["Ga", 0.1793, 0.8438, 0.6166], ["Ga", 0.0034, 0.0073, 0.6177], ["Ga", 0.1655, 0.3335, 0.6169], ["Ga", 0.3332, 0.6634, 0.6169], ["Ga", 0.3433, 0.1728, 0.6152], ["Ga", 0.4989, 0.495, 0.6143], ["Ga", 0.6665, 0.824, 0.6186], ["Ga", 0.5079, 0.0049, 0.6133], ["Ga", 0.6723, 0.3395, 0.615], ["Ga", 0.8414, 0.6695, 0.6149], ["Ga", 0.8341, 0.1649, 0.6145], ["N", 0.1705, 0.6702, 0.6029], ["N", 0.3427, 0.0071, 0.6], ["N", 0.1742, 0.171, 0.6027], ["N", 0.333, 0.4989, 0.6015], ["N", 0.5026, 0.8313, 0.6038], ["N", 0.5061, 0.3355, 0.6002], ["N", 0.6696, 0.6627, 0.6018], ["N", 0.8299, 0.9913, 0.6018], ["N", 0.6716, 0.173, 0.6006], ["N", 0.839, 0.5036, 0.6005], ["N", 0.0087, 0.841, 0.6034], ["N", 0.0015, 0.3314, 0.6], ["Ga", 0.1677, 0.6678, 0.5594], ["Ga", 0.3343, 0.0012, 0.5582], ["Ga", 0.1676, 0.1675, 0.5595], ["Ga", 0.3324, 0.4992, 0.5589], ["Ga", 0.5008, 0.8324, 0.5595], ["Ga", 0.5007, 0.3334, 0.5582], ["Ga", 0.6672, 0.6666, 0.559], ["Ga", 0.8325, 0.9978, 0.5593], ["Ga", 0.6679, 0.1683, 0.5583], ["Ga", 0.8338, 0.5004, 0.5582], ["Ga", 0.0017, 0.8354, 0.5597], ["Ga", 0.0003, 0.3328, 0.5582], ["N", 0.0, 0.5, 0.5447], ["N", 0.1667, 0.8333, 0.5447], ["N", 0.0, 0.0, 0.5447], ["N", 0.1667, 0.3333, 0.5447], ["N", 0.3333, 0.6667, 0.5447], ["N", 0.3333, 0.1667, 0.5447], ["N", 0.5, 0.5, 0.5447], ["N", 0.6667, 0.8333, 0.5447], ["N", 0.5, 0.0, 0.5447], ["N", 0.6667, 0.3333, 0.5447], ["N", 0.8333, 0.6667, 0.5447], ["N", 0.8333, 0.1667, 0.5447], ["Ga", 0.0, 0.5, 0.5018], ["Ga", 0.1667, 0.8333, 0.5018], ["Ga", 0.0, 0.0, 0.5018], ["Ga", 0.1667, 0.3333, 0.5018], ["Ga", 0.3333, 0.6667, 0.5018], ["Ga", 0.3333, 0.1667, 0.5018], ["Ga", 0.5, 0.5, 0.5018], ["Ga", 0.6667, 0.8333, 0.5018], ["Ga", 0.5, 0.0, 0.5018], ["Ga", 0.6667, 0.3333, 0.5018], ["Ga", 0.8333, 0.6667, 0.5018], ["Ga", 0.8333, 0.1667, 0.5018], ["N", 0.1667, 0.6667, 0.4877], ["N", 0.3333, 1.0, 0.4877], ["N", 0.1667, 0.1667, 0.4877], ["N", 0.3333, 0.5, 0.4877], ["N", 0.5, 0.8333, 0.4877], ["N", 0.5, 0.3333, 0.4877], ["N", 0.6667, 0.6667, 0.4877], ["N", 0.8333, 1.0, 0.4877], ["N", 0.6667, 0.1667, 0.4877], ["N", 0.8333, 0.5, 0.4877], ["N", 0.0, 0.8333, 0.4877], ["N", 1.0, 0.3333, 0.4877], ["Ga", 0.1667, 0.6667, 0.4448], ["Ga", 0.3333, 1.0, 0.4448], ["Ga", 0.1667, 0.1667, 0.4448], ["Ga", 0.3333, 0.5, 0.4448], ["Ga", 0.5, 0.8333, 0.4448], ["Ga", 0.5, 0.3333, 0.4448], ["Ga", 0.6667, 0.6667, 0.4448], ["Ga", 0.8333, 1.0, 0.4448], ["Ga", 0.6667, 0.1667, 0.4448], ["Ga", 0.8333, 0.5, 0.4448], ["Ga", 0.0, 0.8333, 0.4448], ["Ga", 1.0, 0.3333, 0.4448], ["N", 0.0, 0.5, 0.4307], ["N", 0.1667, 0.8333, 0.4307], ["N", 0.0, 0.0, 0.4307], ["N", 0.1667, 0.3333, 0.4307], ["N", 0.3333, 0.6667, 0.4307], ["N", 0.3333, 0.1667, 0.4307], ["N", 0.5, 0.5, 0.4307], ["N", 0.6667, 0.8333, 0.4307], ["N", 0.5, 0.0, 0.4307], ["N", 0.6667, 0.3333, 0.4307], ["N", 0.8333, 0.6667, 0.4307], ["N", 0.8333, 0.1667, 0.4307], ["Ga", 0.0, 0.5, 0.3878], ["Ga", 0.1667, 0.8333, 0.3878], ["Ga", 0.0, 0.0, 0.3878], ["Ga", 0.1667, 0.3333, 0.3878], ["Ga", 0.3333, 0.6667, 0.3878], ["Ga", 0.3333, 0.1667, 0.3878], ["Ga", 0.5, 0.5, 0.3878], ["Ga", 0.6667, 0.8333, 0.3878], ["Ga", 0.5, 0.0, 0.3878], ["Ga", 0.6667, 0.3333, 0.3878], ["Ga", 0.8333, 0.6667, 0.3878], ["Ga", 0.8333, 0.1667, 0.3878], ["N", 0.1667, 0.6667, 0.3737], ["N", 0.3333, 1.0, 0.3737], ["N", 0.1667, 0.1667, 0.3737], ["N", 0.3333, 0.5, 0.3737], ["N", 0.5, 0.8333, 0.3737], ["N", 0.5, 0.3333, 0.3737], ["N", 0.6667, 0.6667, 0.3737], ["N", 0.8333, 1.0, 0.3737], ["N", 0.6667, 0.1667, 0.3737], ["N", 0.8333, 0.5, 0.3737], ["N", 0.0, 0.8333, 0.3737], ["N", 1.0, 0.3333, 0.3737], ["H", 0.3333, 1.0, 0.3513], ["H", 0.1667, 0.1667, 0.3513], ["H", 0.3333, 0.5, 0.3513], ["H", 0.5, 0.8333, 0.3513], ["H", 0.6667, 0.6667, 0.3513], ["H", 0.6667, 0.1667, 0.3513], ["H", 0.8333, 0.5, 0.3513], ["H", 0.0, 0.8333, 0.3513], ["H", 1.0, 0.3333, 0.3513], ["Ga", 0.9946, 0.5008, 0.0007], ["Ga", 0.166, 0.835, 0.0026], ["Ga", 0.9949, 0.0014, 0.9995], ["Ga", 0.1628, 0.3254, 0.9974], ["Ga", 0.3228, 0.6582, 0.9993], ["Ga", 0.348, 0.1737, 0.9942], ["Ga", 0.4963, 0.5019, 0.0036], ["Ga", 0.6642, 0.8359, 0.0029], ["Ga", 0.4939, 0.009, 0.9977], ["Ga", 0.667, 0.334, 0.0021], ["Ga", 0.8266, 0.6646, 0.0009], ["Ga", 0.8235, 0.159, 0.0006], ["N", 0.1629, 0.6643, 0.0142], ["N", 0.327, 0.0004, 0.0154], ["N", 0.1723, 0.1649, 0.0123], ["N", 0.3245, 0.497, 0.0145], ["N", 0.4902, 0.8331, 0.0107], ["N", 0.5018, 0.3365, 0.0145], ["N", 0.6634, 0.6681, 0.0157], ["N", 0.8292, 0.9987, 0.0168], ["N", 0.6612, 0.1661, 0.0149], ["N", 0.831, 0.5007, 0.0151], ["N", 0.9953, 0.8307, 0.013], ["N", 0.9958, 0.3313, 0.0115], ["Ga", 0.1665, 0.6665, 0.0573], ["Ga", 0.333, 0.0014, 0.0571], ["Ga", 0.1692, 0.1664, 0.0554], ["Ga", 0.331, 0.4992, 0.0572], ["Ga", 0.4979, 0.8341, 0.0561], ["Ga", 0.499, 0.3318, 0.0571], ["Ga", 0.6668, 0.667, 0.058], ["Ga", 0.8338, 0.0003, 0.0581], ["Ga", 0.6658, 0.1659, 0.0572], ["Ga", 0.8328, 0.5, 0.0576], ["Ga", 0.9993, 0.8338, 0.0566], ["Ga", 0.9999, 0.3325, 0.056], ["N", 0.0, 0.5, 0.071], ["N", 0.1667, 0.8333, 0.071], ["N", 0.0, 0.0, 0.071], ["N", 0.1667, 0.3333, 0.071], ["N", 0.3333, 0.6667, 0.071], ["N", 0.3333, 0.1667, 0.071], ["N", 0.5, 0.5, 0.071], ["N", 0.6667, 0.8333, 0.071], ["N", 0.5, 0.0, 0.071], ["N", 0.6667, 0.3333, 0.071], ["N", 0.8333, 0.6667, 0.071], ["N", 0.8333, 0.1667, 0.071], ["Ga", 0.0, 0.5, 0.114], ["Ga", 0.1667, 0.8333, 0.114], ["Ga", 0.0, 0.0, 0.114], ["Ga", 0.1667, 0.3333, 0.114], ["Ga", 0.3333, 0.6667, 0.114], ["Ga", 0.3333, 0.1667, 0.114], ["Ga", 0.5, 0.5, 0.114], ["Ga", 0.6667, 0.8333, 0.114], ["Ga", 0.5, 0.0, 0.114], ["Ga", 0.6667, 0.3333, 0.114], ["Ga", 0.8333, 0.6667, 0.114], ["Ga", 0.8333, 0.1667, 0.114], ["N", 0.1667, 0.6667, 0.128], ["N", 0.3333, 1.0, 0.128], ["N", 0.1667, 0.1667, 0.128], ["N", 0.3333, 0.5, 0.128], ["N", 0.5, 0.8333, 0.128], ["N", 0.5, 0.3333, 0.128], ["N", 0.6667, 0.6667, 0.128], ["N", 0.8333, 1.0, 0.128], ["N", 0.6667, 0.1667, 0.128], ["N", 0.8333, 0.5, 0.128], ["N", 0.0, 0.8333, 0.128], ["N", 1.0, 0.3333, 0.128], ["Ga", 0.1667, 0.6667, 0.171], ["Ga", 0.3333, 1.0, 0.171], ["Ga", 0.1667, 0.1667, 0.171], ["Ga", 0.3333, 0.5, 0.171], ["Ga", 0.5, 0.8333, 0.171], ["Ga", 0.5, 0.3333, 0.171], ["Ga", 0.6667, 0.6667, 0.171], ["Ga", 0.8333, 1.0, 0.171], ["Ga", 0.6667, 0.1667, 0.171], ["Ga", 0.8333, 0.5, 0.171], ["Ga", 0.0, 0.8333, 0.171], ["Ga", 1.0, 0.3333, 0.171], ["N", 0.0, 0.5, 0.185], ["N", 0.1667, 0.8333, 0.185], ["N", 0.0, 0.0, 0.185], ["N", 0.1667, 0.3333, 0.185], ["N", 0.3333, 0.6667, 0.185], ["N", 0.3333, 0.1667, 0.185], ["N", 0.5, 0.5, 0.185], ["N", 0.6667, 0.8333, 0.185], ["N", 0.5, 0.0, 0.185], ["N", 0.6667, 0.3333, 0.185], ["N", 0.8333, 0.6667, 0.185], ["N", 0.8333, 0.1667, 0.185], ["Ga", 0.0, 0.5, 0.228], ["Ga", 0.1667, 0.8333, 0.228], ["Ga", 0.0, 0.0, 0.228], ["Ga", 0.1667, 0.3333, 0.228], ["Ga", 0.3333, 0.6667, 0.228], ["Ga", 0.3333, 0.1667, 0.228], ["Ga", 0.5, 0.5, 0.228], ["Ga", 0.6667, 0.8333, 0.228], ["Ga", 0.5, 0.0, 0.228], ["Ga", 0.6667, 0.3333, 0.228], ["Ga", 0.8333, 0.6667, 0.228], ["Ga", 0.8333, 0.1667, 0.228], ["N", 0.1667, 0.6667, 0.242], ["N", 0.3333, 1.0, 0.242], ["N", 0.1667, 0.1667, 0.242], ["N", 0.3333, 0.5, 0.242], ["N", 0.5, 0.8333, 0.242], ["N", 0.5, 0.3333, 0.242], ["N", 0.6667, 0.6667, 0.242], ["N", 0.8333, 1.0, 0.242], ["N", 0.6667, 0.1667, 0.242], ["N", 0.8333, 0.5, 0.242], ["N", 0.0, 0.8333, 0.242], ["N", 1.0, 0.3333, 0.242], ["H", 0.3333, 1.0, 0.2644], ["H", 0.1667, 0.1667, 0.2644], ["H", 0.3333, 0.5, 0.2644], ["H", 0.5, 0.8333, 0.2644], ["H", 0.6667, 0.6667, 0.2644], ["H", 0.6667, 0.1667, 0.2644], ["H", 0.8333, 0.5, 0.2644], ["H", 0.0, 0.8333, 0.2644], ["H", 1.0, 0.3333, 0.2644], ["N", 0.2588, 0.0133, 0.8146], ["N", 0.2867, 0.325, 0.8077], ["Al", 0.1675, 0.4358, 0.9272], ["N", 0.3728, 0.7802, 0.724], ["Si", 0.1247, 0.6658, 0.9421], ["Al", 0.1475, 0.148, 0.7412], ["O", 0.4831, 0.5522, 0.9641], ["O", 0.4114, 0.5469, 0.7113], ["N", 0.0034, 0.0545, 0.8134], ["O", 0.1947, 0.8204, 0.9607], ["Al", 0.458, 0.5932, 0.6738], ["Al", 0.0866, 0.9647, 0.8313], ["Al", 0.8561, 0.5141, 0.6708], ["O", 0.6263, 0.7521, 0.7352], ["O", 0.6214, 0.6248, 0.9111], ["Al", 0.4238, 0.1424, 0.7341], ["O", 0.8047, 0.4657, 0.9067], ["Si", 0.305, 0.9679, 0.9395], ["Si", 0.0243, 0.8973, 0.7245], ["Al", 0.7441, 0.9731, 0.8789], ["N", 0.3947, 0.6793, 0.7716], ["Al", 0.1172, 0.7799, 0.8748], ["O", 0.9867, 0.3208, 0.8072], ["Al", 0.5924, 0.714, 0.7744], ["Al", 0.6243, 0.2365, 0.8198], ["Al", 0.2981, 0.4414, 0.8385], ["O", 0.0979, 0.2582, 0.7589], ["Al", 0.7136, 0.3186, 0.7237], ["N", 0.0938, 0.7949, 0.7359], ["O", 0.1373, 0.326, 0.8535], ["O", 0.5449, 0.7185, 0.814], ["N", 0.5701, 0.527, 0.7674], ["Si", 0.3685, 0.4037, 0.9459], ["Al", 0.1145, 0.1278, 0.9379], ["O", 0.9771, 0.5557, 0.9611], ["O", 0.3296, 0.2223, 0.7513], ["Si", 0.9827, 0.175, 0.6701], ["O", 0.3195, 0.616, 0.6573], ["Al", 0.9461, 0.4202, 0.7799], ["O", 0.3132, 0.1941, 0.8631], ["N", 0.8402, 0.2799, 0.7497], ["O", 0.2195, 0.5937, 0.9515], ["O", 0.1134, 0.3292, 0.6561], ["Al", 0.6324, 0.6798, 0.8413], ["N", 0.5263, 0.3166, 0.807], ["O", 0.0842, 0.9204, 0.8687], ["Si", 0.6928, 0.1449, 0.7657], ["Si", 0.6831, 0.0895, 0.6754], ["Al", 0.5669, 0.5709, 0.7279], ["O", 0.688, 0.3928, 0.6547], ["Si", 0.3823, 0.0392, 0.6687], ["O", 0.1269, 0.6616, 0.6932], ["Si", 0.0341, 0.2555, 0.8809], ["Al", 0.6026, 0.1643, 0.8765], ["Al", 0.2515, 0.8317, 0.7098], ["O", 0.1328, 0.0488, 0.7101], ["Al", 0.9591, 0.5061, 0.8897], ["O", 0.375, 0.8981, 0.9196], ["Al", 0.7665, 0.7266, 0.6793], ["N", 0.0293, 0.3885, 0.9001], ["N", 0.0863, 0.6767, 0.9079], ["O", 0.5896, 0.2056, 0.7531], ["Al", 0.4164, 0.3539, 0.7789], ["N", 0.086, 0.5232, 0.7536], ["O", 0.4561, 0.4514, 0.6542], ["O", 0.5309, 0.0408, 0.6544], ["O", 0.4923, 0.1023, 0.8436], ["O", 0.8739, 0.1434, 0.8636], ["Si", 0.3877, 0.6978, 0.8079], ["N", 0.0846, 0.164, 0.9012], ["O", 0.7412, 0.2798, 0.8525], ["O", 0.5844, 0.9919, 0.8811], ["N", 0.1935, 0.3243, 0.9564], ["O", 0.7665, 0.8283, 0.7847], ["O", 0.1571, 0.4521, 0.7088], ["O", 0.7743, 0.6238, 0.9609], ["N", 0.8275, 0.1494, 0.6545], ["O", 0.6326, 0.7412, 0.6578], ["Al", 0.0181, 0.325, 0.7325], ["N", 0.9658, 0.0183, 0.9605], ["O", 0.5533, 0.2064, 0.9093], ["Al", 0.1452, 0.5211, 0.6752], ["O", 0.3402, 0.4635, 0.9148], ["O", 0.6891, 0.8299, 0.9622], ["O", 0.4266, 0.7224, 0.8927], ["N", 0.4424, 0.0757, 0.9633], ["N", 0.3706, 0.0197, 0.7038], ["O", 0.6508, 0.9494, 0.6916], ["N", 0.7018, 0.1455, 0.8024], ["Al", 0.4762, 0.598, 0.8926], ["Si", 0.9031, 0.6381, 0.8214], ["Al", 0.1597, 0.9045, 0.7746], ["O", 0.601, 0.9772, 0.7543], ["Al", 0.841, 0.213, 0.8299], ["O", 0.9783, 0.1887, 0.7051], ["O", 0.4047, 0.1892, 0.6552], ["O", 0.8525, 0.4931, 0.71], ["Si", 0.8099, 0.9918, 0.9486], ["N", 0.0366, 0.9719, 0.7597], ["O", 0.005, 0.0504, 0.6562], ["Al", 0.8094, 0.5002, 0.9425], ["O", 0.6965, 0.2096, 0.6956], ["O", 0.3366, 0.9723, 0.7618], ["N", 0.9948, 0.8042, 0.8062], ["O", 0.9876, 0.4886, 0.6541], ["Si", 0.9284, 0.9156, 0.7898], ["O", 0.4706, 0.5354, 0.857], ["N", 0.8473, 0.4981, 0.798], ["Al", 0.2775, 0.5916, 0.7363], ["Al", 0.5654, 0.8616, 0.7221], ["Al", 0.024, 0.6075, 0.7272], ["Al", 0.5385, 0.3711, 0.6757], ["Si", 0.3552, 0.9526, 0.8319], ["O", 0.7135, 0.825, 0.8621], ["O", 0.7821, 0.976, 0.9149], ["O", 0.8808, 0.8188, 0.7067], ["Si", 0.4179, 0.8594, 0.8881], ["O", 0.3942, 0.8566, 0.8084], ["O", 0.6417, 0.563, 0.6941], ["O", 0.7649, 0.0977, 0.9635], ["O", 0.251, 0.9014, 0.6537], ["O", 0.6837, 0.3368, 0.9602], ["Al", 0.189, 0.0877, 0.888], ["N", 0.4241, 0.294, 0.9536], ["O", 0.8599, 0.6693, 0.6559], ["Si", 0.5293, 0.2307, 0.9428], ["O", 0.9794, 0.6295, 0.8534], ["N", 0.218, 0.0399, 0.9258], ["O", 0.2766, 0.585, 0.8293], ["O", 0.7368, 0.612, 0.8269], ["Al", 0.4091, 0.861, 0.7625], ["Al", 0.6731, 0.4871, 0.7951], ["Al", 0.0933, 0.2391, 0.7996], ["O", 0.5413, 0.3138, 0.7117], ["Al", 0.3526, 0.2105, 0.8264], ["Al", 0.6524, 0.6688, 0.9463], ["N", 0.3017, 0.856, 0.8631]]}, "definitions": "The barrier for holes is the channel's valence edge less the insulator's, and that for electrons is the insulator's conduction edge less the channel's. By our own rule, the glass's valence edge passes over one filled level for every 20 anions, which in oxides usually puts it 0.2 to 0.7 eV under the highest, and with nitrogen can put it further. Its conduction edge passes over up to as many empty levels that are spread over fewer than ten atoms.", "run_times": ["r²SCAN and HSE06 on the channel's crystal (4 atoms): 11 s on 16 vCPUs (Intel Xeon).", "melt, quench and vibrations of the glass with PET-MAD, 6 runs (129 atoms): 1,195 to 3,846 s each on 4 vCPUs (AMD EPYC, Intel Xeon).", "r²SCAN relaxation of the glass in the DFT code, 6 runs (129 atoms): 140 to 285 s each on 16 vCPUs (AMD EPYC, Intel Xeon).", "levels of the glass in the DFT code, once with HSE06 and twice with dielectric-dependent PBE0, 6 runs (129 atoms): 256 to 453 s each on 16 vCPUs (AMD EPYC, Intel Xeon).", "melt and quench of the insulator on the channel with PET-MAD, 10 runs (305 atoms): 853 to 3,348 s each on 16 vCPUs (AMD EPYC, Intel Xeon).", "r²SCAN relaxation of the stack in the DFT code, 10 runs (395 atoms): 332 to 582 s each on 16 vCPUs (AMD EPYC, Intel Xeon)."]}